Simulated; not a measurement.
{"formula": "Cs2MoI2Cl4", "space_group": "I4/mmm", "property": "electric field gradients and quadrupole couplings", "method": {"name": "r²SCAN+U+rVV10 (U = 2.7 eV on Mo)", "program": "dft", "known_error": "In our tests on 74 crystals, none a known magnet or with a U, 83 quadrupole couplings lay typically 10% from the measured ones, but small ones can be far off, and in four salts with nearly degenerate d orbitals Fe's Mössbauer splittings were mostly 1.6 to 3 times too large."}, "notes": ["The gradients are for atoms at rest. Vzz is the tensor's principal value of largest size. A coupling is the size of eQVzz/h, for the isotope's tabulated quadrupole moment Q (Stone, IAEA, INDC(NDS)-0833, 2021).", "Spin–orbit coupling is left out, which can move the gradients at and beside I. In our tests it moved some heavy elements' by next to nothing, and Bi's in Bi₂Se₃ by over half.", "The gradients are those of the magnetic state, whose order, uneven filling of the orbitals or slight distortion can give a site a gradient or an asymmetry that the structure's symmetry forbids. Where it makes a site's atoms differ, the largest is given. An NQR line leaves out the hyperfine field of that order, which would split it.", "The remaining notes are on the crystal's structure and ground state.", "r²SCAN+U+rVV10 can choose the wrong magnetic order, or give one to a crystal that really has none."], "caution": "The crystal's structure or ground state is in some doubt; see the notes after the results.", "values": {"sites": {"Cs": {"Vzz_1e21_V_per_m2": 4.22, "asymmetry": 0.0, "isotope": "133Cs", "quadrupole_coupling_size_MHz": 0.35, "highest_NQR_line_MHz": 0.075}, "Mo": {"Vzz_1e21_V_per_m2": -12.0, "asymmetry": 0.0, "isotope": "95Mo", "quadrupole_coupling_size_MHz": 6.37, "highest_NQR_line_MHz": 1.91}, "I": {"Vzz_1e21_V_per_m2": 43.8, "asymmetry": 0.0, "isotope": "127I", "quadrupole_coupling_size_MHz": 729, "highest_NQR_line_MHz": 219}, "Cl": {"Vzz_1e21_V_per_m2": 11.0, "asymmetry": 0.62, "Vzz_axis": "at right angles to c (towards a neighbouring Mo)", "isotope": "35Cl", "quadrupole_coupling_size_MHz": 21.8, "highest_NQR_line_MHz": 11.6}}}, "structure": {"cell": {"a": 7.745, "c": 10.242}, "sites": [["Cs", "4d", 0, 0.5, 0.25], ["Mo", "2a", 0, 0, 0], ["I", "4e", 0, 0, 0.2742], ["Cl", "8h", 0.218, 0.218, 0]], "relaxed_in": "r²SCAN+U+rVV10 (U = 2.7 eV on Mo)", "starting_structure": "a calculated one from the Alexandria database"}, "ground_state": {"method": "r²SCAN+U+rVV10", "program": "dft", "energy_above_hull_meV_per_atom": 78, "magnetic_order": "antiferromagnetic"}, "notes_on_the_results": {"notes": ["By Löwdin's projections, Cl's p orbital along the axis of Vzz holds 1.68 electrons, and the two across it 1.85 each on average. These counts move charge from anions to cations, so they compare only between sites with like neighbours, and to about 0.03 electron. In our tests an imbalance of under 0.2 electron followed the gradient poorly.", "The remaining notes are on the crystal's structure and ground state.", "The electrons with a U may settle in several states, and this is the lowest that a search found in this cell.", "The gap in r²SCAN+U+rVV10 may be too narrow, but a U on Mo or W can also open a gap in a crystal that is really a metal."]}, "run_times": {"this_property": ["r²SCAN+U+rVV10 single point with electric field gradients (18 atoms, 64 k-points, spin-polarised): 39 s on 16 vCPUs (Intel Xeon).", "r²SCAN+U+rVV10 single point (18 atoms, 64 k-points, spin-polarised): 33 s on 16 vCPUs (Intel Xeon).", "Together these used 19 vCPU-minutes."]}}